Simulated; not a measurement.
{"material": "amorphous LaAlO₃", "defect": "N in place of O", "method": "These results are calculated by density functional theory, in the hybrid HSE06 unless a key names another functional. The film is modelled by 6 periodic cells, with no surface, which were chosen from 8 for a low energy and a wide gap. First the learned potential PET-MAD-S 1.6 quenched them from the melt at about 60 K/ps, with springs to keep hot anions from pairing. r²SCAN then aged each by keeping whichever of over 100 local disturbances lowered it, and r²SCAN+rVV10 relaxed it to zero stress. Plain r²SCAN then relaxed its atoms once more. Each site is a random O atom of a cell. The film only relaxes about the defect, and isn't melted or annealed with it, so an impurity that was there during growth may be bonded otherwise. Our plane-wave PAW DFT code relaxed each charge at fixed volume and spin, first in r²SCAN (500 eV) from distorted starts and from the neighbouring charges' structures, and then in HSE06 (450 eV) from the best of those, at the k-point (¼, ¼, ¼), with Γ too for the band edges. Spin–orbit coupling and zero-point motion are left out. Charged cells have Kumagai and Oba's correction, and vertical levels that of Gake et al., both in our own code, with the film's dielectric constants from perturbation theory in r²SCAN, at Γ in one to three of its cells.", "known_error": "In our tests, mostly on vacancies, H and main-group guests in oxides and nitrides, a site's thermodynamic level in HSE06 moved by 0.05 eV in VASP at the same structures (root mean square), by 0.2 in a cell four times as large, and by 0.2 with 60% more starts, which moved a mean of six sites by 0.1. Most hardly moved, and a few by 1 eV or more. Those starts moved HSE06's vertical levels by 0.4 eV, and formation energies in both HSE06 and r²SCAN by 0.2, apart from two sites in Si₃N₄. Where we compared them, HSE06's gaps of such cells lay from about 1.5 eV under measured ones (SiO₂ and AlN) to about 1 over (Nb₂O₅), so whether a level near an edge is in a real film's gap isn't settled.", "check_against_measurements": "In HSE06, eleven vertical levels in amorphous oxides were 0.9 eV from measured absorption, photoemission and detrapping energies (root mean square), which misses our bar of 0.6, though an absorption also has the attraction that these leave out. The error in a change was 1.2 eV, against 2.1 for predicting none. HSE06's thermodynamic levels in two silicate glasses failed against redox potentials in melts: under 80% of pairs were in order, and changes were worse than predicting none. A melt compensates each charge and these cells don't, and the errors follow the defect's charge, by about 1 eV for each unit.", "definitions": "A level is the Fermi level at which two relaxed charges are equal in energy, whatever barrier lies between them. A vertical level keeps the atoms of its first charge, and has no attraction between electron and hole. Each method's edges are its own highest filled and lowest empty levels of the same cell with nothing added. They can be tail states, and they and the film's own traps can lie on the miscoordinated atoms that a fast quench leaves. U is the level at which a charge gains an electron less that at which it loses one. It is given only at sites where every carrier is on or beside the defect, so its mean needn't be the difference of the mean levels. A carrier counts as spread if under about half of it lies in a sphere of 15 atoms' volume. So small a cell can't hold a shallow, hydrogen-like state. A state with no unpaired electron is spin-restricted. Each method has its own state of each charge, which is the lowest that it found, except that one with a spread carrier has to be 0.7 eV lower to count, and one with a carrier trapped elsewhere 0.5 eV. Charges that weren't tried can be lower, as the film itself can trap further carriers. A bond is any contact within 0.45 Å of the covalent radii's sum that no third atom bridges at over 80°. Formation energies have the Fermi level at the method's own valence edge, and exchange atoms with N₂ molecules and O₂ molecules. They leave out what the glass itself gained, where undoing the defect shows a gain. An atom's spin or share is that in its Voronoi cell.", "charges_tried": ["+1", "0", "−1"], "site": "6 of 6", "place_angstrom": [10.29, 5.15, 3.21], "bonds_of_the_O_that_was_there_in_r2scan": "Al at 1.73, La at 2.31, La at 2.42 Å", "the_host_cells_atoms_by_number_of_bonds_in_r2scan": {"Al": {"4": 16, "5": 5}, "La": {"6": 9, "7": 7, "8": 5}, "O": {"3": 21, "4": 41, "5": 1}}, "structure_before_relaxing_made_from_the_r2scan_host": {"lattice_angstrom": [[11.279, -0.109, -0.594], [-0.114, 11.239, 0.121], [-0.589, 0.108, 11.997]], "positions_angstrom": {"Al1": [9.94, 8.57, 10.46], "Al2": [1.31, 3.86, 5.98], "Al3": [10.45, 3.43, 3.3], "Al4": [5.85, 9.24, 1.19], "Al5": [0.14, 8.69, 5.21], "Al6": [9.59, 3.07, 6.33], "Al7": [3.1, 6.09, 8.29], "Al8": [7.46, 5.96, 12.18], "Al9": [9.51, 1.26, 1.74], "Al10": [6.97, 2.63, 9.95], "Al11": [7.73, 1.95, 4.01], "Al12": [1.02, 6.56, 10.64], "Al13": [4.09, 8.03, -1.28], "Al14": [3.2, 5.83, 5.51], "Al15": [5.57, 4.39, 4.13], "Al16": [6.9, 6.48, 2.33], "Al17": [8.65, 10.23, 0.07], "Al18": [3.39, 0.26, 1.31], "Al19": [0.38, 6.06, 7.49], "Al20": [2.9, 1.43, 7.67], "Al21": [5.07, 5.32, 10.15], "La22": [3.29, 6.24, 1.86], "La23": [3.0, 9.24, 7.44], "La24": [2.47, 3.36, 10.62], "La25": [6.49, 8.39, 9.4], "La26": [5.67, 3.47, 7.23], "La27": [9.36, 8.52, 7.25], "La28": [5.06, 0.09, 10.19], "La29": [9.08, 5.77, 5.07], "La30": [-0.38, 6.76, 2.0], "La31": [3.41, 9.26, 3.7], "La32": [6.19, -0.03, 6.46], "La33": [8.96, 0.56, 8.91], "La34": [5.91, 2.95, 1.12], "La35": [8.55, 9.72, 3.63], "La36": [10.47, 3.39, 11.4], "La37": [0.28, 0.66, 5.88], "La38": [0.44, 10.24, 2.09], "La39": [1.14, 11.13, 10.22], "La40": [2.35, 2.95, 2.93], "La41": [5.87, 7.34, 5.69], "La42": [8.49, 5.42, 9.06], "O43": [10.05, 6.24, 7.57], "O44": [7.8, 10.11, 7.71], "O45": [4.28, 4.52, 11.52], "O46": [10.02, 9.05, 0.05], "O47": [1.57, 4.68, 1.62], "O48": [5.45, 8.87, -0.49], "O49": [0.56, 2.77, 4.67], "O50": [4.42, 1.54, 6.82], "O51": [6.34, 4.17, 9.41], "O52": [10.55, 2.68, 1.72], "O53": [10.29, 0.15, 2.89], "O54": [5.69, 7.78, 2.22], "O55": [6.78, 5.72, 3.92], "O56": [6.08, 1.93, 11.24], "O57": [4.24, 6.98, 9.54], "O58": [7.68, 0.33, 4.65], "O59": [6.68, 1.51, 8.58], "O60": [2.32, 4.55, 4.65], "O61": [10.34, 9.75, 5.46], "O62": [2.46, 0.36, 2.83], "O63": [4.8, 9.48, 5.58], "O64": [2.11, 10.65, 0.44], "O65": [2.74, 9.44, 9.84], "O66": [7.03, 6.85, 7.61], "O67": [8.15, 7.94, 5.11], "O68": [3.2, 1.43, 9.42], "O69": [1.76, 11.21, 7.68], "O70": [3.74, 1.91, 0.81], "O71": [6.9, 5.05, 1.28], "O72": [7.93, 1.84, 2.27], "O73": [5.0, 10.03, 8.38], "O74": [-0.17, 7.5, 11.46], "O75": [1.76, 8.05, 2.31], "O76": [3.71, 7.02, 6.89], "O77": [9.73, 0.44, 0.22], "O78": [6.35, 2.88, 4.53], "O79": [10.95, 4.28, 6.1], "O80": [9.6, 5.23, -0.3], "O81": [9.19, 2.9, 4.52], "O82": [7.48, 9.91, 1.35], "O83": [4.47, 4.18, 2.79], "O84": [6.51, 6.32, 10.75], "O85": [10.36, 9.87, 9.31], "O86": [1.48, 6.78, 8.87], "O87": [7.29, 10.44, 10.52], "O88": [0.49, 1.96, 10.84], "O89": [10.61, 8.47, 3.05], "O90": [1.66, 9.57, 5.23], "O91": [8.7, 2.83, 9.94], "O92": [10.01, 1.5, 6.92], "O93": [2.48, 7.03, 11.57], "O94": [4.65, 10.42, 1.75], "O95": [8.7, 7.77, 9.56], "O96": [3.88, 4.6, 8.82], "O97": [0.07, 7.25, 6.17], "O98": [4.83, 4.97, 5.63], "O99": [0.63, 4.86, 10.64], "O100": [8.22, 4.0, 6.88], "O101": [8.39, 7.03, 1.53], "O102": [3.68, 6.97, 4.21], "O103": [1.99, 5.31, 6.94], "O104": [1.78, 2.51, 6.96], "N105": [10.29, 5.15, 3.21]}}, "gap_in_hse06_ev": 5.2, "gap_in_r2scan_ev": 4.15, "levels": [{"charges": "+1/0", "above_valence_edge_in_hse06_ev": 1.08, "below_conduction_edge_in_hse06_ev": 4.12, "above_valence_edge_in_r2scan_ev": 0.34}, {"charges": "0/−1", "above_valence_edge_in_hse06_ev": 2.21, "below_conduction_edge_in_hse06_ev": 3.0, "above_valence_edge_in_r2scan_ev": 1.41}], "vertical_levels": [{"from_charge": "+1", "to_charge": "0", "above_valence_edge_in_hse06_ev": 2.54, "below_conduction_edge_in_hse06_ev": 2.66}, {"from_charge": "0", "to_charge": "+1", "above_valence_edge_in_hse06_ev": -0.12, "below_conduction_edge_in_hse06_ev": 5.32, "notes_on_hse06": ["Here it lies within the valence band."]}, {"from_charge": "0", "to_charge": "−1", "above_valence_edge_in_hse06_ev": 3.62, "below_conduction_edge_in_hse06_ev": 1.59}, {"from_charge": "−1", "to_charge": "0", "above_valence_edge_in_hse06_ev": 0.77, "below_conduction_edge_in_hse06_ev": 4.43}], "u_by_charge_in_hse06_ev": {"0": 1.12}, "states_in_hse06": [{"charge": "+1", "unpaired_electrons": 2, "carriers": "on or beside the defect", "lowest_of_the_charges_tried_at_fermi_levels": "below 1.08 eV", "formation_energy_in_hse06_ev": 4.44, "formation_energy_in_r2scan_ev": 5.17, "correction_included_in_hse06_ev": 0.12, "bonds_of_the_added_N": "Al at 1.92, La at 2.67, La at 2.78 Å", "atoms_with_most_spin": [{"atom": "N105", "spin": 1.81}], "other_minima": [{"uncorrected_energy_over_this_in_hse06_ev": 0.29, "unpaired_electrons": 0}], "unpaired_electrons_tried_in_either_method": [0, 2], "starts": {"HSE06": 2, "r²SCAN": 14}, "largest_force_ev_per_angstrom": 0.034, "relaxed_positions_of_atoms_that_moved_over_0.15_angstrom": {"Al3": [10.49, 3.22, 3.37], "La29": [8.98, 5.78, 5.28], "La30": [-0.35, 7.07, 1.78], "La38": [0.33, 10.51, 2.09], "La40": [2.5, 2.87, 2.96], "O47": [1.78, 4.41, 1.5], "O53": [10.2, 0.27, 2.95], "O75": [1.79, 7.89, 2.29], "O78": [6.35, 2.87, 4.68], "O89": [10.67, 8.65, 2.96], "O94": [4.6, 10.29, 1.81], "O97": [-0.02, 7.18, 6.04], "N105": [10.55, 5.12, 3.08]}}, {"charge": "0", "unpaired_electrons": 1, "carriers": "on or beside the defect", "lowest_of_the_charges_tried_at_fermi_levels": "above 1.08 eV and below 2.21 eV", "formation_energy_in_hse06_ev": 5.52, "formation_energy_in_r2scan_ev": 5.51, "bonds_of_the_added_N": "Al at 1.84, La at 2.42, La at 2.49 Å", "atoms_with_most_spin": [{"atom": "N105", "spin": 0.9}], "unpaired_electrons_tried_in_either_method": [1], "starts": {"HSE06": 2, "r²SCAN": 12}, "largest_force_ev_per_angstrom": 0.018, "relaxed_positions_of_atoms_that_moved_over_0.15_angstrom": {"La30": [-0.41, 6.95, 1.94], "La38": [0.37, 10.39, 2.09], "O47": [1.8, 4.41, 1.47], "O54": [5.66, 7.66, 2.12]}}, {"charge": "−1", "unpaired_electrons": 0, "lowest_of_the_charges_tried_at_fermi_levels": "above 2.21 eV", "formation_energy_in_hse06_ev": 7.73, "formation_energy_in_r2scan_ev": 6.92, "correction_included_in_hse06_ev": 0.11, "bonds_of_the_added_N": "Al at 1.78, La at 2.19, La at 2.28 Å", "unpaired_electrons_tried_in_either_method": [0], "starts": {"HSE06": 1, "r²SCAN": 7}, "largest_force_ev_per_angstrom": 0.035, "relaxed_positions_of_atoms_that_moved_over_0.15_angstrom": {"O47": [1.7, 4.54, 1.55]}}]}